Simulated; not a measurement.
{"formula": "MnZrO3", "space_group": "P6_3cm", "property": "relaxed structure and formation energy", "method": {"name": "r²SCAN+U (U = 1.7 eV on Mn)", "program": "dft", "known_error": "On oxides and halides with a U in our tests, it missed measured formation enthalpies by 0.03 eV per atom and volumes by 1% on average. Its competing phases and elements may have used any of our builds. Put on one zero, their energies agreed within 0.13 meV per atom in nine of ten, but about one magnetic run in fifty ended in another state."}, "notes": ["A learned potential took the relaxation's first steps, and DFT finished it. No distortion of lower symmetry was looked for, except any that an order of spins or orbitals brings, so the crystal may be unstable against one.", "The hull is built from a list of measured and predicted phases of these elements, in the same method. Most of those were relaxed by a learned potential and then loosely by DFT, which in a few left the potential's cell as it was.", "The energies of the metals with a U, and of O₂, F₂ and Cl₂, each have a shift that is fitted to measured formation enthalpies.", "A label such as Zr1 counts that element's sites, in the structure's order.", "The formation energy is relative to Mn's fitted energy, ω-Zr (not its usual form) and O₂'s fitted energy.", "In our tests on oxides of divalent Mn or Ni, the gap in r²SCAN with a U was mostly too narrow, by up to 1.8 eV.", "r²SCAN+U can choose the wrong magnetic order, or give one to a crystal that really has none."], "caution": "Some of these results are doubtful; see the notes after them.", "values": {"formation_energy_eV_per_atom": -3.082, "energy_above_hull_meV_per_atom": 10, "band_gap_eV": 2.5, "gap_is_direct": false, "least_direct_gap_eV": 2.71, "density_g_per_cm3": 5.28, "volume_Å3_per_atom": 12.22, "magnetic_order": "ferrimagnetic", "kind_of_order_is_decided_in_this_method": false, "net_moment_μB_per_formula_unit": 1.67, "dimensions_of_bonding": 3, "is_polar": true, "nearest_neighbours_Å": {"Mn–O": 2.06, "Zr–O": 2.07}, "neighbours": {"Mn": "5 O (3 at 2.06, 1 at 2.15 and 1 at 2.23 Å) [distorted MnO₅ trigonal bipyramid]", "Zr1 and Zr2": "7 O at 2.07 to 2.27 Å", "O1 and O2": "3 Mn at 2.06 Å and 1 Zr at 2.07 to 2.12 Å", "O3": "3 Zr (1 at 2.12 and 2 at 2.16 Å) and 1 Mn at 2.23 Å", "O4": "1 Mn at 2.15 Å and 3 Zr (2 at 2.21 and 1 at 2.27 Å)"}, "shortest_distances_of_other_pairs_Å": {"Mn–Zr": 3.29, "Mn–Mn": 3.4, "Zr–Zr": 3.41}, "lowest_mixture_of_other_formulas": [{"formula": "ZrO2", "space_group": "P2_1/c", "share_of_atoms": 0.6, "formation_energy_eV_per_atom": -3.841, "structure_is_from": "the Materials Project"}, {"formula": "MnO", "space_group": "Fm-3m", "share_of_atoms": 0.4, "formation_energy_eV_per_atom": -1.97, "structure_is_from": "the Materials Project"}], "energy_above_that_mixture_meV_per_atom": 10}, "structure": {"cell": {"a": 5.915, "c": 12.103}, "sites": [["Mn", "6c", 0.3364, 0, 0], ["Zr", "2a", 0, 0, 0.2163], ["Zr", "4b", "1/3", "2/3", 0.2742], ["O", "2a", 0, 0, 0.0451], ["O", "4b", "1/3", "2/3", 0.4492], ["O", "6c", 0.2926, 0, 0.8168], ["O", "6c", 0.3749, 0, 0.1764]], "relaxed_in": "r²SCAN+U (U = 1.7 eV on Mn)", "before_relaxation": {"source": "a calculated one from the Alexandria database", "space_group": "P6_3cm", "cell": {"a": 6.015, "c": 12.186}, "sites": [["Mn", "6c", 0.3359, 0, 0], ["Zr", "2a", 0, 0, 0.2176], ["Zr", "4b", "1/3", "2/3", 0.2738], ["O", "2a", 0, 0, 0.0462], ["O", "4b", "1/3", "2/3", 0.4485], ["O", "6c", 0.2926, 0, 0.8168], ["O", "6c", 0.3759, 0, 0.1764]]}}, "notes_on_the_results": {"notes": ["Through its 5 O, Mn shares edges with 3 Zr, and corners with 6 Mn (Mn–O–Mn 111 to 113°) and 3 Zr. Through its 7 O, each Zr shares edges with 3 Mn and 6 Zr, and corners with 3 Mn.", "Another structure of this formula, one from the Materials Project in space group R3c, lies 18 meV per atom above the crystal.", "The magnetic order is undecided, since the lowest states are too close to rank with confidence.", "The gap depends on the order: in r²SCAN+U and on the same k-points, another state, with opposed spins and no net moment, has a gap that is 0.08 eV wider.", "A non-collinear magnetic order, of which none was calculated, is likely to be lower.", "Occupations of the d shells' natural orbitals, out of 1 for each spin, with U = 1.7 eV on Mn: Mn, majority 1.00, 0.99 × 3, 0.98 and minority 0.10, 0.08, 0.07, 0.03 × 2.", "The band gap runs from the top of the valence bands at M in the majority spin to the bottom of the conduction bands at Γ in the other. The least direct gap within one spin lies at Γ."]}, "run_times": {"relaxation_and_ground_state": ["The learned potential PET-OMat, first guess at the structure, which DFT may not use (30 atoms): 22 s on 4 vCPUs (AMD EPYC).", "r²SCAN+U single point, 4 runs (30 atoms, 32 k-points, spin-polarised): from 29 s to 78 s (light settings) on 4 vCPUs (Intel Xeon), summing to 3.4 min.", "r²SCAN+U single point, 14 runs (spin-polarised): from 15 s (30 atoms, 32 k-points, light settings) to 3.3 min (60 atoms, 72 k-points) on 16 vCPUs (Intel Xeon), summing to 10 min.", "r²SCAN+U relaxation, 3 runs (spin-polarised): from 16 s (30 atoms, 32 k-points, 5 steps) to 74 s (60 atoms, 16 k-points, 6 steps) on 16 vCPUs (Intel Xeon), summing to 2.3 min.", "r²SCAN+U single point with band energies, 2 runs (30 atoms, 144 k-points, spin-polarised): 88 s (bands at 10 k-points) and 1.8 min (bands at 51 k-points) on 16 vCPUs (Intel Xeon).", "Together these used 4.5 vCPU-hours."]}}